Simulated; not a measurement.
{"formula": "V2IrGa", "space_group": "Immm", "property": "optical response and colour of a metal", "method": {"name": "r²SCAN", "program": "dft", "known_error": "In our tests on 21 metals, its reflectance near 633 nm missed the measured one by 4 percentage points in the median, but by 19 to 28 in copper, TiN and AuAl₂, and in an earlier test by 38 in VN."}, "notes": ["The spectrum is that of independent particles, without local fields or spin–orbit coupling. The free electrons' damping isn't calculated, but taken as 0.1 eV. The transitions between bands are smeared by 0.1 eV, and their lifetimes, which would smooth peaks and dips, are left out.", "A reflectance is a flat surface's at normal incidence, and the colour is that of its mirror reflection in daylight. They and ε are means over polarisations. The film is free-standing and has that mean ε, and the sunlight is AM1.5G. The sphere is far smaller than the wavelength, and a value for a range is a mean over photon energy.", "These are the figures of the magnetic order that is given, and can change much with that order. The plasma energy and colour can be far off if the moments are false.", "The lowest plasmon is taken as the first energy at which ε₁ rises through zero with an ε₂ under 2, or under 5 if that zero is sharp. The strongest peak of energy loss can lie far higher. Over 8 eV ε₁ often grazes zero, so the plasmon can be many eV wide, and another zero could have counted. Its energy hasn't been tested against measurement.", "The remaining notes are on the crystal's structure and ground state.", "r²SCAN can give a metal moments that are too large, or that the real one lacks, and can choose the wrong order."], "structure": {"cell": {"a": 3.071, "b": 4.1, "c": 8.687}, "sites": [["V", "4i", 0, 0, 0.2453], ["Ir", "2b", 0, 0.5, 0.5], ["Ga", "2d", 0.5, 0, 0.5]], "relaxed_in": "r²SCAN", "starting_structure": "a calculated one from the Alexandria database"}, "values": {"unscreened_plasma_energy_of_free_electrons_eV": 3.39, "least_unscreened_plasma_energy_over_polarisations_eV": 2.33, "polarisation_of_plasmon_and_onset": "along b", "lowest_plasmon_eV": 20.49, "interband_onset_eV": null, "reflectance_percent": {"450 nm": 55, "550 nm": 55, "633 nm": 56, "650 nm": 57}, "permittivity_at_633_nm": {"ε1": 5.7, "ε2": 27}, "interband_ε2": {"0.5 eV": 57, "0.75 eV": 42, "1 eV": 34, "1.25 eV": 32, "1.5 eV": 30, "2 eV": 27, "3 eV": 20, "5 eV": 13}, "colour_CIELAB": {"L*": 79, "a*": 1, "b*": 1, "C*": 1}, "sunlight_absorbed_by_an_opaque_piece_percent": 43, "daylight_through_a_10_nm_film_percent": 18, "width_of_hyperbolic_range_eV": 0.0, "absorption_of_a_small_sphere_in_water_um2_per_um3": {"400 to 700 nm": 10, "700 to 1350 nm": 3.7}, "mean_interband_ε2_from_800_to_2500_nm": 37}, "ground_state": {"method": "r²SCAN", "program": "dft", "energy_above_hull_meV_per_atom": 76, "magnetic_order": "antiferromagnetic"}, "notes_on_the_results": {"notes": ["The free electrons' plasma energy is 3.39 eV (3.4 along a, 4.2 along b and 2.3 along c). The plasmon is given for light polarised along b, where the crystal conducts best. That polarisation's ε₁ first rises through zero at 1.05 eV, but with an ε₂ of 30 that is too damped to count as a plasmon. The lowest zero that is sharp, or has little loss, is the plasmon at 20.49 eV.", "For light polarised along b, the ε₂ of the transitions between bands is already over 1 at 0.3 eV, the lowest energy that is looked at, so no onset is given. A clear window, in which it stays under 1 just above the plasmon, is looked for only where the plasmon lies under 5 eV.", "At 633 nm, by axis, ε is −0.97 + 28i along a, 5.9 + 27i along b and 12 + 28i along c. Depending on the polarisation, it reflects 60% along a, 55% along b and 55% along c, a contrast of 5 points.", "The absorption of a small sphere of it in water has no strong, clear peak between 0.5 and 5 eV, but rises to 42 μm² per μm³ by 5 eV. The sphere's plasmon needs ε₁ near −3.5 and a small ε₂.", "From 1.37 eV to 3.42 eV, ε₁ is negative for one polarisation and positive for another, and that is the widest of several such stretches. But to count as hyperbolic it has to be larger in size than ε₂ in both, and no such range is 0.05 eV wide. Within that stretch it comes nearest at 1.52 eV, where ε is −7.5 + 37i along a, 7.9 + 29i along b and 19 + 22i along c."]}, "run_times": {"this_property": ["r²SCAN single point with independent-particle optics (8 atoms, 1,920 k-points, 480-point k-mesh for the optics, 123 bands, k·p interpolation between the k-points, spin-polarised): 1.8 min on 16 vCPUs (Intel Xeon)."]}}